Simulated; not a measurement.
{"formula": "CrSnTe4", "space_group": "Imma", "property": "band gap", "method": {"name": "HSE06, without phonons or spin–orbit coupling", "program": "dft", "known_error": "In our tests HSE06 left no gap in two magnets that are measured to have one of about 1 eV or more."}, "notes": ["The calculation keeps the crystal's symmetry, so it could miss a gap that needs orbitals or charges to order, or atoms to pair.", "The remaining notes are on the crystal's structure and ground state.", "r²SCAN+rVV10 can give a metal moments that are too large, or that the real one lacks, and can choose the wrong order."], "caution": "The crystal's structure or ground state is in some doubt; see the notes after the results.", "values": {"band_gap_eV": 0.0}, "structure": {"cell": {"a": 7.559, "b": 8.408, "c": 11.38}, "sites": [["Cr", "4c", 0.25, 0.25, 0.25], ["Sn", "4a", 0, 0, 0], ["Te", "8h", 0, 0.016, 0.2557], ["Te", "8i", 0.2249, 0.25, 0.4883]], "relaxed_in": "r²SCAN+rVV10", "starting_structure": "a calculated one from the Alexandria database"}, "ground_state": {"method": "r²SCAN+rVV10", "program": "dft", "energy_above_hull_meV_per_atom": 46, "band_gap_eV": 0.0, "band_gap_with_spin_orbit_eV": 0.0, "magnetic_order": "antiferromagnetic"}, "notes_on_the_results": {"notes": ["The remaining notes are on the crystal's structure and ground state.", "In its magnetic order, a distortion strains the crystal by up to 1.9%, which is averaged out in the structure that is given."]}, "run_times": {"this_property": ["HSE06 single point with band energies, 2 runs (24 atoms, 15 k-points, bands at 11 k-points, spin-polarised): 83 s to 1.9 min each on 32 vCPUs.", "PBEsol+U single point, 6 runs (24 atoms, 4 k-points, spin-polarised): 12 to 17 s each on 4 vCPUs (AMD EPYC), summing to 89 s.", "PBEsol+U search for the lowest filling of the orbitals (24 atoms, 4 k-points, spin-polarised, light settings): 13 s on 4 vCPUs (AMD EPYC).", "Together these used 1.9 vCPU-hours."]}}